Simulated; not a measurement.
{"film": "amorphous In–Ga oxide (In:Ga = 1:1)", "defect": "an oxygen vacancy", "method": "Plane-wave PAW DFT in VASP 6.6.1, with the potentials In_d, Ga_d_GW, Zn, O and H, at 450 eV, in a periodic amorphous cell of about 72 metal atoms, made self-consistent at the one k-point (¼, ¼, ¼). Each run begins with a rough one in PBEsol, which in a charged cell gives a BRMIX warning, as it starts from neutral atoms. Every run is a single point at a structure that r²SCAN relaxed in our DFT code, in a cell that a learned potential had quenched. A defect's structure is a minimum from a search about one site. It needn't be the lowest there, nor its charge the stable one. The cell has one defect for about 100 O, and a uniform background cancels any charge. Its O are matched to the perfect film's by the least movement, which also names any vacant site, and a distance from the defect is from the nearest of that site and its H. r²SCAN and LAK are meta-GGAs, and HSE06 is a screened hybrid. A quadrupole coupling, as NMR sees it, is C_Q = eQV_zz/h, where V_zz is the largest principal value in size of the electric field gradient at the nucleus, with the atoms at rest and no spin. η is that tensor's asymmetry, from 0 to 1, and near 1 the sign of C_Q means little. Q is 2.85783 for ²H, −25.58 for ¹⁷O, 772 for ¹¹⁵In, 107 for ⁷¹Ga and 122 for ⁶⁷Zn, in mb (Pyykkö, Mol. Phys. 116, 1328, 2018), the last good to 8%. The cores are frozen, so their polarisation is left out. The atoms described are any H, any hydroxyl's O, the nearest metal to any H on metal and, where electrons are trapped, the nearby metal or pair of metals whose spheres gain most s electrons in r²SCAN. Beside an H, those must also match the metals that hold the electrons in our DFT code. If that leaves no O or no metal, the most changed one is added, which is that within 4 Å whose 1s level the defect moves most, up or down. In, Ga and Zn count as bonded to O within 2.65, 2.35 and 2.5 Å, and to H within 2.45, 2.2 and 2.25, and H to O within 1.3.", "film's_making": "The film is modelled by 8 cubic, periodic and stoichiometric cells of 180 atoms, with no surface and no hydrogen of their own. A learned potential cooled each from a melt, at 10 K/ps from 1,900 to 700 K, at no pressure. r²SCAN relaxed the cells to zero pressure, though a cube keeps a shear stress of about 1 GPa, and aged them: it put a vacancy (neutral, and +2) or a proton at each O, or a hydride beside each metal atom, relaxed, undid that and relaxed again, and kept any form that was over 0.04 eV lower with no O–O or metal–metal bond. A wider search can still find lower ones. A sputtered or ALD film isn't made so, and its structure may differ.", "known_errors": "Against PySCF's r²SCAN with all electrons in 11 small molecules, the gradients at In, Ga and Zn were on average 10 to 12% too small with the usual potentials, and 2 to 4% with semicore ones, which free the next s and p shells. With either they were about 4% too small at O, and 3% too large at H. In four cells of amorphous InGaZnO₄, semicore potentials raised In's by 10%, Ga's by 9% and Zn's by 4%. No value here is corrected for that. In five defects' cells with the usual potentials, a cutoff of 600 eV or four k-points moved an element's in r²SCAN by under 1% on average. No larger cell was tried, and no second code has repeated a film.", "lab_check": "Against seven measured couplings of Zn, Ga and O in crystalline oxides and hydroxides, r²SCAN's median miss was 20%, which misses our bar of 15%, LAK's 20% and HSE06's 18%. r²SCAN's were 20 to 26% too small at three Ga, 43% at the one Zn, and up to 17% too large at three O. With semicore potentials, which we tried afterwards, its median miss was 18%. We found none at In or H, or in a film.", "series": "Quadrupole couplings: oxygen vacancies in amorphous In–Ga oxide (In:Ga = 1:1)", "cell": {"name": "cell 1, site 124, from a later search", "atoms_with_no_defect": "In36 Ga36 O108", "side_Å": 13.14, "film's_density_g/cm³": 6.02}, "charge": "+2", "metals_about_the_vacant_site_in_the_perfect_film": "In2Ga", "atoms_within_4_Å_of_the_defect_or_described_below,_by_their_numbers_in_this_cell,_xyz_in_Å": "the vacant site: 0.00 0.00 0.00; O 97: 1.28 -0.87 1.17; O 81: 0.68 1.43 -1.29; In 29: 2.08 0.26 -0.36; In 17: -0.02 -0.42 2.65; O 127: -1.13 1.28 2.29; Ga 36: -0.91 2.38 -1.62; Ga 51: -2.01 -0.88 -2.11; O 153: -1.98 0.95 -2.25; Ga 48: -1.37 -2.80 0.47; O 94: 0.21 -3.18 -0.32; Ga 59: 1.76 -2.64 0.54; O 131: -2.53 -1.88 -0.63; O 165: -1.26 -2.07 2.20; O 146: -0.39 -1.42 -2.95; O 108: 2.80 -1.69 -0.77; O 147: -1.68 3.13 -0.11; Ga 70: -1.10 3.00 1.61; O 164: -3.47 0.13 0.88; O 174: 2.44 1.82 2.44; O 145: 3.22 1.38 -1.86; Ga 49: 1.85 2.54 -2.42", "about_this_form": ["A wider search in r²SCAN has since found a lower form at this site and charge.", "The perfect film here is a lower form of the cell, to which the search for this defect led.", "The film doesn't go back once this defect is undone, so its changes include a lasting rearrangement."], "nuclei": [{"nucleus": "¹⁷O of atom 174", "is": "the most changed O within 4 Å", "neighbours_(and_how_many_O_each_metal_has)": "Ga at 1.85 Å (4 O), Ga at 1.88 Å (5 O), In at 2.21 Å (5 O)", "from_the_defect_Å": 3.9, "in_the_perfect_film": "Ga at 1.89 Å (4 O), Ga at 1.91 Å (4 O), In at 2.40 Å (5 O)", "moved_from_there_Å": 0.45, "in_the_perfect_film_in_r²SCAN": {"C_Q_MHz": -2.56, "η": 0.37}, "C_Q_MHz": {"r²SCAN": -3.85, "LAK": -3.64, "HSE06": -4.01}, "η": {"r²SCAN": 0.7, "LAK": 0.64, "HSE06": 0.73}}, {"nucleus": "⁷¹Ga of atom 49", "is": "the most changed metal within 4 Å", "neighbours": "O at 1.86, 1.88, 1.89, 1.97 and 1.98 Å; nearest metal Ga at 2.88 Å", "from_the_defect_Å": 3.97, "in_the_perfect_film": "O at 1.85, 1.86, 1.87, 1.97 and 2.13 Å; nearest metal Ga at 2.91 Å", "moved_from_there_Å": 0.41, "in_the_perfect_film_in_r²SCAN": {"C_Q_MHz": -19.2, "η": 0.72}, "C_Q_MHz": {"r²SCAN": 11.2, "LAK": 11.1, "HSE06": 11.6}, "η": {"r²SCAN": 0.84, "LAK": 0.84, "HSE06": 0.85}}], "other_atoms_within_4_Å": {"columns": "the atom (and its neighbours), its distance from the defect in Å, C_Q in MHz in the perfect film in r²SCAN, the same here in r²SCAN, LAK and HSE06, and η here in r²SCAN", "rows": ["O 97 (In2Ga, was In3Ga) 1.94 -3.00 4.93 4.49 5.22 0.42", "O 81 (InGa2) 2.04 4.34 -5.16 -4.76 -5.41 0.86", "In 29 (5 O) 2.13 223 322 319 341 0.62", "In 17 (4 O, was 5 O) 2.68 -277 -248 -244 -260 0.80", "O 127 (In2Ga) 2.86 5.43 5.80 5.37 6.09 0.32", "Ga 36 (5 O) 3.02 22.1 16.9 17.0 17.5 0.32", "Ga 51 (4 O) 3.04 -11.1 -14.8 -14.9 -15.6 0.40", "O 153 (InGa2) 3.15 5.81 -4.90 -4.58 -5.11 0.84", "Ga 48 (4 O) 3.15 -12.7 12.9 12.9 13.5 0.59", "O 94 (InGa2) 3.20 4.80 4.81 4.48 5.04 0.92", "Ga 59 (5 O) 3.22 -8.4 -12.9 -13.1 -13.4 0.65", "O 131 (Ga3) 3.22 6.01 6.23 5.85 6.43 0.38", "O 165 (InGa2) 3.27 6.03 6.29 5.86 6.55 0.32", "O 146 (InGa2) 3.30 5.21 5.54 5.18 5.77 0.52", "O 108 (In2Ga2, was InGa2) 3.36 4.37 2.65 -2.50 2.82 0.96", "O 147 (InGa2) 3.55 5.62 5.24 4.92 5.46 0.45", "Ga 70 (4 O) 3.58 -20.3 -16.6 -16.5 -17.2 0.73", "O 164 (In2Ga) 3.58 5.68 5.80 5.52 5.98 0.46", "O 145 (In3Ga) 3.97 4.28 1.68 1.56 1.80 0.32"]}, "run_times": ["r²SCAN ground state, with core levels and field gradients, in VASP, 2 runs (179 to 180 atoms): 774 to 843 s each on 16 vCPUs (AMD EPYC).", "LAK ground state, with core levels and field gradients, in VASP (179 atoms): 756 s on 16 vCPUs (AMD EPYC).", "HSE06 ground state, with core levels and field gradients, in VASP (179 atoms): 3,029 s on 16 vCPUs (Intel Xeon)."]}